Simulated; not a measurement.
{"formula": "Ca2Ag3Ge2", "space_group": "C2/m", "property": "Bader charges", "method": {"name": "r²SCAN, with Bader's analysis of the density", "program": "our DFT code", "known_error": "In our tests on over 100 crystals, our DFT code's and VASP's mean charges of an element differed by 0.01 e in the median, and by about 0.3 e at most, in perchlorates, where our DFT code's match a calculation with all the electrons."}, "notes": ["Sites are numbered by element in the order of the structure's list, and are given only where an element's atoms differ by 0.05 e or more.", "A Bader charge is not an oxidation state: in a salt it's usually smaller, and in an alloy it also counts how the atoms share the space.", "Our own script averages the atoms' charges, and gives any maximum of the density on a bond between two like atoms of a non-metal or metalloid to those atoms.", "Electrons between the atoms, as in an electride, count as an atom's unless the density has a maximum there."], "structure": {"cell": {"a": 10.491, "b": 4.335, "c": 7.146, "beta": 114.12}, "sites": [["Ca", "4i", 0.3579, 0, 0.236], ["Ag", "2a", 0, 0, 0], ["Ag", "4i", 0.1145, 0, 0.4348], ["Ge", "4i", 0.3563, 0, 0.7945]], "relaxed_in": "r²SCAN", "starting_structure": "a calculated one from the Alexandria database"}, "values": {"mean_charges_e": {"Ca": 1.39, "Ag": -0.43, "Ge": -0.75}, "charges_of_unlike_sites_e": {"Ag1": -0.33, "Ag2": -0.48}, "mean_basin_volumes_Å3": {"Ca": 14.3, "Ag": 23.1, "Ge": 25.2}}, "ground_state": {"method": "r²SCAN", "program": "our DFT code", "energy_above_hull_meV_per_atom": 106, "magnetic_order": "none"}, "run_times": {"this_property": ["Our DFT code, r²SCAN single point with Bader charges (7 atoms, 672 k-points): 10 s on 16 vCPUs (AMD EPYC)."]}}